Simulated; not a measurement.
{"material": "amorphous SiO₂/largely crystalline HfO₂ with an oxide layer of 75% Ge and 25% Zr", "family": "dipole layers between amorphous silica and largely crystalline hafnia", "design": {"dopant": "Zr", "codopant": "Ge", "share": 75}, "added_cations_1e14_per_cm2": {"Ge": 5.44, "Zr": 1.81}, "method": "Learned potentials made this structure. NEP89 quenched the two films, and PET-MAD relaxed them, and then, with every mass set to 25 u, melted the middle of the stack at 5000 K, held it at 3200 K for 4.5 ps, cooled it to 1400 K in 9 ps and then to 100 K, and relaxed it. r²SCAN at 500 eV (PAW, Γ point, dipole correction) then relaxed it for up to 12 steps, towards 0.12 eV/Å. Atoms tagged 0 stayed where the potentials put them, and those tagged 2 moved as one body. The undoped stacks' and crystalline oxides' values were calculated beforehand in the DFT code, with the same PAW files. A threshold shift is the vacuum step of a blank, which is the same stack with a layer of HfO₂, less this stack's.", "check_against_measurements": "This method missed its check: for six elements, differences between mean shifts were 0.32 V off, where 0.25 was allowed and predicting no change gives 0.44. That supports a large change's direction, and not its size. The other quantities are unchecked. No measured shift was compared for Ge. No measured shift was compared for Zr.", "limits": "There is no silicon channel, gate metal or fixed charge, and the layer was put at the interface by hand. The potentials have no explicit long-range electrostatics. PET-MAD's energies favour large dipoles more than r²SCAN's do, so it probably exaggerates differences between layers. The slab's free faces can set its gap. The melt's height is fixed by an assumed volume for each oxide, which the added thickness mostly repeats.", "note": "This is one small glass. Its step scatters from glass to glass by 0.6 to 1.2 V, depending on the layer, so only the mean of many is a prediction. A state's shares are as the DFT code divides it among the atoms, and another division would give other shares.", "zero_of_the_shifts": "The blank only adds HfO₂ to HfO₂, which should shift nothing, yet its vacuum step lies 0.26 ± 0.05 V from that of the stack with no layer, for an unknown cause. So the zero of these shifts is unsure by about that much, and those from the blank were mostly more negative than the measured ones. This layer's mean shift is negative from the blank and positive from the stack with no layer, so the calculation doesn't show which way it moves a threshold.", "threshold_shift_of_all_cells_V": {"mean": -0.076, "standard_error": 0.07, "cells": 124, "mean_from_the_stack_with_no_layer": 0.179}, "r2SCAN": {"vacuum_step_hafnia_less_silica_eV": -1.96, "slab_gap_eV": 4.137, "highest_filled_state_shares": {"O": 0.95, "Si": 0.01, "Hf": 0.03, "Ge": 0.0, "Zr": 0.0}, "lowest_empty_state_shares": {"O": 0.39, "Si": 0.0, "Hf": 0.52, "Ge": 0.0, "Zr": 0.09}, "threshold_shift_V": 0.499, "largest_force_left_eV_per_angstrom": 0.084, "dopants": {"Ge": {"effective_coordination_number": 3.97, "oxygen_bond_angstrom": 1.75, "share_of_its_oxygens_on_Si": 0.33, "share_of_its_oxygens_on_Hf": 0.43}, "Zr": {"effective_coordination_number": 4.88, "oxygen_bond_angstrom": 2.047, "share_of_its_oxygens_on_Si": 0.1, "share_of_its_oxygens_on_Hf": 0.6}}, "Si_O_Si_bridges": 41, "oxygens_on_one_Si": 14, "O_O_bonds": 0}, "structure_from_the_learned_potentials": {"cell_angstrom": [10.5, 10.5, 29.0], "elements": "O Si O O O O O O O O O O O Si Si Si O O Si Si O O O O Si Si O Si Si O Si O Si O O O O Si O Si Si O O O Si O O O O O Si O O O O O O O Si O Si O Si O O Si Si Si Si O O O Hf O O Hf Hf O O O O O O O O O O O O Hf O O O Hf O Hf O O O O O O Hf O Hf O O Hf Hf Hf O O Hf O O O Hf Hf O O O O Hf O Hf Hf O Hf O Hf O Hf O O Hf Hf O O O Hf O O O Hf O O O O Ge Ge O Zr O O Ge O O O O Ge O Ge O O O Ge O Zr", "tags": "011001110001000011001101111100011001001110000010100101100001111000110011111211222221112122211112112122211122112122221122112121221122211222111212111111111111111111111111", "positions_angstrom": [[9.02, 7.674, 6.003], [1.684, 3.943, 13.093], [3.335, 7.532, 10.488], [6.569, 7.898, 8.612], [5.704, 0.952, 7.654], [7.572, 10.106, 12.261], [1.452, 2.641, 12.131], [3.907, 2.783, 11.615], [7.184, 9.766, 6.065], [5.627, 4.313, 5.437], [6.888, 3.154, 7.321], [0.713, 7.027, 10.421], [9.786, 10.264, 5.962], [10.114, 6.482, 6.341], [3.222, 9.884, 6.283], [6.782, 3.162, 5.693], [10.156, 10.079, 11.649], [1.453, 8.35, 12.862], [4.653, 4.762, 6.702], [9.652, 3.538, 5.977], [5.616, 6.24, 10.351], [1.781, 9.433, 9.662], [3.261, 10.345, 7.835], [5.785, 2.733, 9.716], [3.271, 4.973, 15.241], [1.972, 7.799, 9.7], [2.518, 1.584, 9.85], [8.851, 9.153, 11.946], [9.175, 4.836, 8.599], [6.327, 1.685, 5.202], [5.993, 0.391, 6.13], [6.928, 10.213, 9.752], [4.718, 7.29, 11.259], [0.166, 2.249, 5.836], [3.303, 5.57, 6.278], [8.862, 2.222, 13.366], [5.41, 5.811, 7.668], [2.508, 6.942, 6.695], [5.517, 8.698, 11.364], [5.444, 2.422, 11.271], [7.698, 8.885, 9.253], [2.224, 7.022, 8.287], [3.272, 8.268, 6.202], [9.987, 6.098, 7.933], [8.67, 9.215, 6.493], [1.891, 0.118, 5.661], [8.468, 8.312, 10.58], [4.352, 3.371, 7.539], [5.367, 0.825, 11.49], [10.084, 5.055, 5.53], [0.534, 0.724, 6.365], [10.013, 4.64, 9.997], [1.067, 7.062, 5.983], [1.226, 5.174, 12.161], [4.302, 6.949, 12.774], [8.748, 9.251, 8.115], [8.274, 3.358, 5.121], [9.363, 3.619, 7.56], [5.638, 2.512, 8.127], [7.189, 3.605, 15.168], [6.31, 10.07, 11.248], [3.121, 4.176, 13.796], [0.059, 5.708, 11.124], [4.597, 10.316, 5.562], [0.81, 0.624, 7.994], [6.348, 6.304, 8.868], [2.644, 1.785, 11.456], [4.154, 7.842, 18.89], [2.168, 0.381, 8.884], [7.698, 5.417, 8.863], [6.295, 1.446, 17.033], [9.259, 5.886, 12.073], [1.851, 4.456, 19.52], [0.35, 7.713, 17.089], [7.272, 9.058, 20.261], [1.969, 0.857, 23.446], [1.688, 0.457, 19.61], [9.417, 6.657, 18.933], [3.718, 7.256, 23.878], [3.718, 10.062, 23.818], [7.217, 10.064, 23.826], [7.22, 2.006, 23.877], [3.718, 4.813, 23.824], [0.825, 4.613, 17.587], [7.061, 6.2, 19.832], [2.81, 1.4, 16.004], [8.958, 4.86, 21.87], [2.9, 8.326, 17.947], [8.967, 7.581, 22.062], [8.967, 0.859, 23.448], [5.467, 10.108, 21.865], [2.159, 6.15, 15.082], [5.98, 4.223, 17.813], [5.448, 10.21, 19.762], [0.747, 8.993, 19.883], [1.968, 6.107, 23.451], [4.361, 6.282, 18.922], [7.697, 6.693, 16.891], [8.957, 10.108, 21.864], [5.167, 9.757, 15.994], [7.216, 4.815, 23.832], [5.467, 4.859, 21.869], [5.469, 0.858, 23.45], [7.232, 3.624, 20.14], [5.461, 4.83, 19.66], [1.69, 6.412, 19.416], [3.718, 2.003, 23.876], [0.219, 3.444, 22.35], [1.611, 2.724, 16.821], [9.915, 5.893, 16.939], [1.966, 4.855, 21.868], [2.531, 0.327, 12.156], [3.72, 8.693, 22.347], [1.969, 2.329, 22.059], [5.468, 7.58, 22.065], [1.966, 10.104, 21.863], [2.857, 7.613, 13.987], [8.844, 4.958, 19.794], [0.216, 10.063, 23.816], [0.219, 7.256, 23.876], [10.485, 1.034, 20.272], [8.901, 9.319, 18.325], [0.219, 8.692, 22.346], [8.97, 1.329, 18.106], [7.218, 3.449, 22.353], [8.741, 0.17, 19.837], [7.22, 7.257, 23.879], [3.719, 3.444, 22.35], [0.086, 3.942, 20.262], [9.748, 10.496, 16.854], [0.22, 2.004, 23.875], [8.967, 6.11, 23.454], [5.471, 2.331, 22.064], [6.918, 1.1, 19.676], [7.624, 7.707, 18.632], [5.469, 6.108, 23.454], [8.968, 2.332, 22.062], [0.217, 4.814, 23.821], [1.198, 10.472, 17.69], [3.321, 10.181, 16.675], [1.876, 2.422, 18.755], [1.968, 7.578, 22.061], [9.694, 5.939, 14.992], [7.218, 8.698, 22.35], [3.084, 4.006, 16.48], [6.488, 3.148, 12.27], [2.727, 9.1, 15.186], [3.806, 0.362, 18.855], [1.061, 10.014, 12.689], [1.199, 7.863, 18.609], [4.686, 5.753, 15.381], [7.318, 2.67, 18.136], [3.738, 3.844, 20.189], [9.082, 8.268, 13.28], [6.487, 0.313, 15.716], [0.478, 0.366, 14.139], [0.75, 3.468, 14.376], [8.149, 10.224, 15.722], [6.242, 1.166, 14.204], [7.179, 2.56, 13.774], [7.166, 6.237, 14.045], [8.811, 6.569, 13.616], [10.267, 1.894, 16.063], [3.94, 8.661, 20.279], [5.579, 8.558, 18.418], [10.284, 1.978, 14.303], [8.703, 4.248, 17.894], [6.572, 5.407, 15.751]]}, "structure_after_r2SCAN": {"cell_angstrom": [10.5, 10.5, 29.0], "elements": "O Si O O O O O O O O O O O Si Si Si O O Si Si O O O O Si Si O Si Si O Si O Si O O O O Si O Si Si O O O Si O O O O O Si O O O O O O O Si O Si O Si O O Si Si Si Si O O O Hf O O Hf Hf O O O O O O O O O O O O Hf O O O Hf O Hf O O O O O O Hf O Hf O O Hf Hf Hf O O Hf O O O Hf Hf O O O O Hf O Hf Hf O Hf O Hf O Hf O O Hf Hf O O O Hf O O O Hf O O O O Ge Ge O Zr O O Ge O O O O Ge O Ge O O O Ge O Zr", "tags": "011001110001000011001101111100011001001110000010100101100001111000110011111211222221112122211112112122211122112122221122112121221122211222111212111111111111111111111111", "positions_angstrom": [[9.02, 7.674, 6.003], [1.725, 4.015, 13.034], [3.308, 7.498, 10.506], [6.569, 7.898, 8.612], [5.704, 0.952, 7.654], [7.566, 10.093, 12.267], [1.483, 2.715, 12.072], [3.938, 2.832, 11.583], [7.184, 9.766, 6.065], [5.627, 4.313, 5.437], [6.888, 3.154, 7.321], [0.678, 7.072, 10.397], [9.786, 10.264, 5.962], [10.114, 6.482, 6.341], [3.222, 9.884, 6.283], [6.782, 3.162, 5.693], [10.161, 10.145, 11.604], [1.498, 8.428, 12.822], [4.653, 4.762, 6.702], [9.652, 3.538, 5.977], [5.618, 6.262, 10.35], [1.801, 9.444, 9.679], [3.261, 10.345, 7.835], [5.811, 2.76, 9.701], [3.299, 5.049, 15.182], [1.967, 7.805, 9.696], [2.539, 1.609, 9.814], [8.873, 9.194, 11.916], [9.175, 4.836, 8.599], [6.327, 1.685, 5.202], [5.993, 0.391, 6.13], [6.952, 10.238, 9.744], [4.722, 7.323, 11.24], [0.166, 2.249, 5.836], [3.303, 5.57, 6.278], [8.91, 2.311, 13.288], [5.41, 5.811, 7.668], [2.508, 6.942, 6.695], [5.473, 8.758, 11.294], [5.478, 2.475, 11.254], [7.694, 8.892, 9.248], [2.224, 7.022, 8.287], [3.272, 8.268, 6.202], [9.987, 6.098, 7.933], [8.67, 9.215, 6.493], [1.891, 0.118, 5.661], [8.472, 8.327, 10.577], [4.352, 3.371, 7.539], [5.417, 0.885, 11.499], [10.084, 5.055, 5.53], [0.534, 0.724, 6.365], [10.018, 4.65, 9.993], [1.067, 7.062, 5.983], [1.254, 5.244, 12.113], [4.355, 7.009, 12.776], [8.748, 9.251, 8.115], [8.274, 3.358, 5.121], [9.363, 3.619, 7.56], [5.638, 2.512, 8.127], [7.289, 3.76, 15.088], [6.319, 10.105, 11.232], [3.163, 4.256, 13.734], [0.056, 5.741, 11.097], [4.597, 10.316, 5.562], [0.81, 0.624, 7.994], [6.348, 6.304, 8.868], [2.674, 1.845, 11.414], [4.177, 8.002, 18.85], [2.168, 0.381, 8.884], [7.698, 5.417, 8.863], [6.381, 1.613, 16.961], [9.265, 5.894, 12.065], [1.887, 4.599, 19.458], [0.376, 7.854, 17.04], [7.305, 9.207, 20.205], [2.003, 1.04, 23.395], [1.721, 0.613, 19.566], [9.444, 6.816, 18.886], [3.752, 7.439, 23.827], [3.752, 10.246, 23.768], [7.25, 10.248, 23.776], [7.253, 2.189, 23.826], [3.752, 4.997, 23.773], [0.875, 4.741, 17.526], [7.09, 6.348, 19.774], [2.805, 1.498, 15.93], [8.992, 5.043, 21.819], [2.909, 8.49, 17.931], [9.001, 7.765, 22.012], [9.001, 1.043, 23.398], [5.5, 10.291, 21.814], [2.168, 6.212, 15.033], [6.048, 4.364, 17.77], [5.495, 10.376, 19.71], [0.74, 9.144, 19.848], [2.002, 6.291, 23.4], [4.377, 6.438, 18.886], [7.733, 6.807, 16.845], [8.991, 10.292, 21.814], [5.224, 9.926, 15.961], [7.25, 4.999, 23.781], [5.501, 5.043, 21.819], [5.503, 1.042, 23.399], [7.276, 3.782, 20.096], [5.499, 4.987, 19.598], [1.693, 6.554, 19.364], [3.752, 2.187, 23.826], [0.253, 3.628, 22.3], [1.626, 2.822, 16.775], [9.957, 6.019, 16.89], [2.0, 5.039, 21.817], [2.55, 0.396, 12.127], [3.754, 8.877, 22.297], [2.003, 2.512, 22.008], [5.502, 7.764, 22.014], [1.999, 10.288, 21.812], [2.887, 7.681, 13.952], [8.879, 5.121, 19.752], [0.25, 10.247, 23.765], [0.253, 7.439, 23.826], [10.521, 1.19, 20.22], [8.913, 9.449, 18.242], [0.253, 8.876, 22.296], [9.026, 1.445, 18.041], [7.252, 3.632, 22.303], [8.798, 0.296, 19.764], [7.254, 7.441, 23.828], [3.753, 3.628, 22.299], [0.125, 4.116, 20.214], [9.788, 10.598, 16.778], [0.254, 2.188, 23.825], [9.001, 6.293, 23.403], [5.504, 2.515, 22.014], [6.981, 1.246, 19.622], [7.648, 7.844, 18.567], [5.503, 6.292, 23.404], [9.002, 2.516, 22.012], [0.251, 4.997, 23.771], [1.218, 10.619, 17.653], [3.365, 10.305, 16.613], [1.914, 2.564, 18.717], [2.002, 7.762, 22.01], [9.722, 6.02, 14.951], [7.252, 8.882, 22.3], [3.112, 4.078, 16.419], [6.524, 3.253, 12.21], [2.801, 9.165, 15.159], [3.852, 0.522, 18.814], [1.074, 10.082, 12.634], [1.206, 8.011, 18.575], [4.698, 5.856, 15.345], [7.394, 2.811, 18.098], [3.779, 4.003, 20.144], [9.186, 8.319, 13.24], [6.541, 0.474, 15.649], [0.498, 0.445, 14.082], [0.79, 3.549, 14.315], [8.192, 10.374, 15.635], [6.279, 1.327, 14.147], [7.244, 2.699, 13.706], [7.184, 6.386, 14.017], [8.838, 6.637, 13.579], [10.292, 1.994, 15.997], [3.977, 8.823, 20.237], [5.599, 8.706, 18.361], [10.324, 2.065, 14.236], [8.764, 4.39, 17.861], [6.592, 5.528, 15.703]]}, "run_times": ["melt and quench of 2 cells with the learned potential PET-MAD, 64 runs (168 atoms): 2,061 to 5,232 s each on 4 vCPUs (AMD EPYC, Intel Xeon).", "r²SCAN relaxation, 128 runs (168 atoms): 105 to 713 s each on 16 vCPUs (AMD EPYC, Intel Xeon).", "HSE06 single point, 3 runs (168 atoms): 410 to 518 s each on 16 vCPUs (AMD EPYC)."]}